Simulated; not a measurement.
{"series": "Ions by the loss of iPr from Sn(iPr)(NMe2)ₙ, in the gas", "what_changes": "the number of NMe2 ligands, n", "about": "These values are gathered from the members' own records, and the series may have further members that aren't given here. A pair of members is compared in the methods that have both. The methods disagree on it if two put it in opposite orders, each by more than any stated margin, and it's otherwise too close to tell if one is within that margin. Signs are counted likewise. A percentage is null where the mean size is within the margin. Agreement between methods doesn't show that they're right.", "quantities": [{"quantity": "the threshold at 0 K of dissociative attachment, with the electron on what is lost, in eV", "methods_and_checks": ["A threshold is the least energy that an electron has to bring for the parts at rest, with no barrier or resonance calculated, and a negative one means that the step gives out energy. Single points in PySCF, in a triple-zeta basis with diffuse functions (quadruple zeta for CCSD(T)), on ωB97X-D3(BJ) structures, with a shared spin–orbit shift and, unless the value is vertical, zero-point energy. A member may never have been made. Each ion has the lowest form that any start reached. Other isomers weren't searched for, and may lie lower. Thresholds of attachment aren't checked against measurements."], "members": [{"member": "e⁻ + Sn(iPr) → Sn + iPr⁻", "note": "One determinant may give only part of the spin–orbit lowering of the free Sn, so thresholds that produce it may be too high.", "ωB97M-V": 2.13, "PBE0-D3(BJ)": 2.2, "r²SCAN-D4": 2.1, "B2GP-PLYP-D3(BJ)": 2.23, "CCSD(T)": 2.11}, {"member": "e⁻ + Sn(iPr)(NMe2) → Sn(NMe2) + iPr⁻", "ωB97M-V": 2.36, "PBE0-D3(BJ)": 2.36, "r²SCAN-D4": 2.23, "B2GP-PLYP-D3(BJ)": 2.41, "CCSD(T)": 2.37}, {"member": "e⁻ + Sn(iPr)(NMe2)2 → Sn(NMe2)2 + iPr⁻", "ωB97M-V": 0.94, "PBE0-D3(BJ)": 1.05, "r²SCAN-D4": 1.0, "B2GP-PLYP-D3(BJ)": 0.93}, {"member": "e⁻ + Sn(iPr)(NMe2)3 → Sn(NMe2)3 + iPr⁻", "ωB97M-V": 2.69, "PBE0-D3(BJ)": 2.56, "r²SCAN-D4": 2.24, "B2GP-PLYP-D3(BJ)": 2.67}], "agreement": {"margin": 0.05, "all methods": {"on_each_member's_sign": {"agree": 4, "disagree": 0}, "on_each_pair's_order": {"agree": 5, "disagree": 0, "too_close_to_tell": 1}}, "PBE0-D3(BJ) against ωB97M-V": {"on_each_member's_sign": {"agree": 4, "disagree": 0}, "on_each_pair's_order": {"agree": 6, "disagree": 0}, "mean_difference": 0.0125, "mean_absolute_difference_as_percent_of_the_mean_size": 3.8, "mean_absolute_difference_in_changes_between_members_as_percent_of_their_mean_size": 14.4}, "r²SCAN-D4 against ωB97M-V": {"on_each_member's_sign": {"agree": 4, "disagree": 0}, "on_each_pair's_order": {"agree": 5, "disagree": 0, "too_close_to_tell": 1}, "mean_difference": -0.137, "mean_absolute_difference_as_percent_of_the_mean_size": 8.3, "mean_absolute_difference_in_changes_between_members_as_percent_of_their_mean_size": 29.7}, "B2GP-PLYP-D3(BJ) against ωB97M-V": {"on_each_member's_sign": {"agree": 4, "disagree": 0}, "on_each_pair's_order": {"agree": 6, "disagree": 0}, "mean_difference": 0.03, "mean_absolute_difference_as_percent_of_the_mean_size": 2.2, "mean_absolute_difference_in_changes_between_members_as_percent_of_their_mean_size": 7.7}, "CCSD(T) against ωB97M-V": {"on_each_member's_sign": {"agree": 2, "disagree": 0}, "on_each_pair's_order": {"agree": 1, "disagree": 0}, "mean_difference": -0.005, "mean_absolute_difference_as_percent_of_the_mean_size": 0.7, "mean_absolute_difference_in_changes_between_members_as_percent_of_their_mean_size": 13.0}}}, {"quantity": "the threshold at 0 K of dissociative ionisation, in eV", "methods_and_checks": ["A threshold is the least energy that an electron has to bring for the parts at rest, with no barrier or resonance calculated, and a negative one means that the step gives out energy. Single points in PySCF, in a triple-zeta basis with diffuse functions (quadruple zeta for CCSD(T)), on ωB97X-D3(BJ) structures, with a shared spin–orbit shift and, unless the value is vertical, zero-point energy. A member may never have been made. Each ion has the lowest form that any start reached. Other isomers weren't searched for, and may lie lower. The check that follows covers only the members that are marked as within it. On 16 measured thresholds of dissociative ionisation (of halomethanes, three hydrides and three carbonyls), ωB97M-V is off by a mean of 0.25 eV (2.1%), which passes the limit of 3% that was set beforehand, as do its trends."], "members": [{"member": "e⁻ + Sn(iPr) → Sn⁺ + iPr + 2 e⁻", "ωB97M-V": 8.88, "PBE0-D3(BJ)": 8.95, "r²SCAN-D4": 8.93, "B2GP-PLYP-D3(BJ)": 8.94, "CCSD(T)": 9.02}, {"member": "e⁻ + Sn(iPr)(NMe2) → Sn(NMe2)⁺ + iPr + 2 e⁻", "ωB97M-V": 8.38, "PBE0-D3(BJ)": 8.3, "r²SCAN-D4": 8.22, "B2GP-PLYP-D3(BJ)": 8.31, "CCSD(T)": 8.45}, {"member": "e⁻ + Sn(iPr)(NMe2)2 → Sn(NMe2)2⁺ + iPr + 2 e⁻", "ωB97M-V": 7.77, "PBE0-D3(BJ)": 7.6, "r²SCAN-D4": 7.47, "B2GP-PLYP-D3(BJ)": 7.65}, {"member": "e⁻ + Sn(iPr)(NMe2)3 → Sn(NMe2)3⁺ + iPr + 2 e⁻", "ωB97M-V": 8.68, "PBE0-D3(BJ)": 8.49, "r²SCAN-D4": 8.33, "B2GP-PLYP-D3(BJ)": 8.55}], "agreement": {"margin": 0.05, "all methods": {"on_each_member's_sign": {"agree": 4, "disagree": 0}, "on_each_pair's_order": {"agree": 6, "disagree": 0}}, "PBE0-D3(BJ) against ωB97M-V": {"on_each_member's_sign": {"agree": 4, "disagree": 0}, "on_each_pair's_order": {"agree": 6, "disagree": 0}, "mean_difference": -0.0925, "mean_absolute_difference_as_percent_of_the_mean_size": 1.5, "mean_absolute_difference_in_changes_between_members_as_percent_of_their_mean_size": 24.0}, "r²SCAN-D4 against ωB97M-V": {"on_each_member's_sign": {"agree": 4, "disagree": 0}, "on_each_pair's_order": {"agree": 6, "disagree": 0}, "mean_difference": -0.19, "mean_absolute_difference_as_percent_of_the_mean_size": 2.6, "mean_absolute_difference_in_changes_between_members_as_percent_of_their_mean_size": 36.9}, "B2GP-PLYP-D3(BJ) against ωB97M-V": {"on_each_member's_sign": {"agree": 4, "disagree": 0}, "on_each_pair's_order": {"agree": 6, "disagree": 0}, "mean_difference": -0.065, "mean_absolute_difference_as_percent_of_the_mean_size": 1.1, "mean_absolute_difference_in_changes_between_members_as_percent_of_their_mean_size": 17.1}, "CCSD(T) against ωB97M-V": {"on_each_member's_sign": {"agree": 2, "disagree": 0}, "on_each_pair's_order": {"agree": 1, "disagree": 0}, "mean_difference": 0.105, "mean_absolute_difference_as_percent_of_the_mean_size": 1.2, "mean_absolute_difference_in_changes_between_members_as_percent_of_their_mean_size": 14.0}}}, {"quantity": "the threshold at 0 K of dissociative attachment, with the electron on what remains, in eV", "methods_and_checks": ["A threshold is the least energy that an electron has to bring for the parts at rest, with no barrier or resonance calculated, and a negative one means that the step gives out energy. Single points in PySCF, in a triple-zeta basis with diffuse functions (quadruple zeta for CCSD(T)), on ωB97X-D3(BJ) structures, with a shared spin–orbit shift and, unless the value is vertical, zero-point energy. A member may never have been made. Each ion has the lowest form that any start reached. Other isomers weren't searched for, and may lie lower. Thresholds of attachment aren't checked against measurements."], "members": [{"member": "e⁻ + Sn(iPr) → Sn⁻ + iPr", "ωB97M-V": 0.73, "PBE0-D3(BJ)": 0.54, "r²SCAN-D4": 0.31, "B2GP-PLYP-D3(BJ)": 0.76, "CCSD(T)": 0.65}, {"member": "e⁻ + Sn(iPr)(NMe2) → Sn(NMe2)⁻ + iPr", "ωB97M-V": 1.44, "PBE0-D3(BJ)": 1.24, "r²SCAN-D4": 1.05, "B2GP-PLYP-D3(BJ)": 1.48, "CCSD(T)": 1.48}, {"member": "e⁻ + Sn(iPr)(NMe2)2 → Sn(NMe2)2⁻ + iPr", "ωB97M-V": 0.19, "PBE0-D3(BJ)": 0.13, "r²SCAN-D4": 0.03, "B2GP-PLYP-D3(BJ)": 0.19}, {"member": "e⁻ + Sn(iPr)(NMe2)3 → Sn(NMe2)3⁻ + iPr", "ωB97M-V": 0.09, "PBE0-D3(BJ)": 0.04, "r²SCAN-D4": -0.25, "B2GP-PLYP-D3(BJ)": 0.11}], "agreement": {"margin": 0.05, "all methods": {"on_each_member's_sign": {"agree": 2, "disagree": 1, "too_close_to_tell": 1}, "on_each_pair's_order": {"agree": 6, "disagree": 0}}, "PBE0-D3(BJ) against ωB97M-V": {"on_each_member's_sign": {"agree": 3, "disagree": 0, "too_close_to_tell": 1}, "on_each_pair's_order": {"agree": 6, "disagree": 0}, "mean_difference": -0.125, "mean_absolute_difference_as_percent_of_the_mean_size": 20.4, "mean_absolute_difference_in_changes_between_members_as_percent_of_their_mean_size": 12.6}, "r²SCAN-D4 against ωB97M-V": {"on_each_member's_sign": {"agree": 2, "disagree": 1, "too_close_to_tell": 1}, "on_each_pair's_order": {"agree": 6, "disagree": 0}, "mean_difference": -0.327, "mean_absolute_difference_as_percent_of_the_mean_size": 53.5, "mean_absolute_difference_in_changes_between_members_as_percent_of_their_mean_size": 18.1}, "B2GP-PLYP-D3(BJ) against ωB97M-V": {"on_each_member's_sign": {"agree": 4, "disagree": 0}, "on_each_pair's_order": {"agree": 6, "disagree": 0}, "mean_difference": 0.0225, "mean_absolute_difference_as_percent_of_the_mean_size": 3.7, "mean_absolute_difference_in_changes_between_members_as_percent_of_their_mean_size": 2.8}, "CCSD(T) against ωB97M-V": {"on_each_member's_sign": {"agree": 2, "disagree": 0}, "on_each_pair's_order": {"agree": 1, "disagree": 0}, "mean_difference": -0.02, "mean_absolute_difference_as_percent_of_the_mean_size": 5.5, "mean_absolute_difference_in_changes_between_members_as_percent_of_their_mean_size": 16.9}}}]}